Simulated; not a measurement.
{"series": "Responses to fields and strains: GaN with n B on cation sites, in a cell of 48 formula units, as a film at 0% strain", "what_changes": "the number n", "about": "These values are gathered from the members' own records, and the series may have further members that aren't given here. A pair of members is compared in the methods that have both. The methods disagree on it if two put it in opposite orders, each by more than any stated margin, and it's otherwise too close to tell if one is within that margin. Signs are counted likewise. A percentage is null where the mean size is within the margin. Agreement between methods doesn't show that they're right.", "quantities": [{"quantity": "the wurtzite phase's static permittivity along c", "methods_and_checks": ["DFT, for one domain at 0 K, from structures that the learned potential PET-MAD proposed. Each functional has its own relaxations. Against measurements, the static permittivity of stress-free cells in r²SCAN+rVV10 had errors of +0 to +1% (2 values) in GaN."], "members": [{"member": "n = 0 (Ga48N48)", "r²SCAN+rVV10": 10.54, "r²SCAN": 10.63, "PBEsol": 11.19, "LDA": 10.7}, {"member": "n = 2 (Ga46B2N48)", "r²SCAN+rVV10": 10.64, "r²SCAN": 10.73, "PBEsol": 11.25, "LDA": 10.76}, {"member": "n = 4 (Ga44B4N48)", "r²SCAN+rVV10": 10.92, "r²SCAN": 11.04, "PBEsol": 11.44, "LDA": 10.93}, {"member": "n = 8 (Ga40B8N48)", "r²SCAN+rVV10": 11.84, "r²SCAN": 11.77, "PBEsol": 12.88, "LDA": 13.45}], "agreement": {"margin": 0.05, "all methods": {"on_each_member's_sign": {"agree": 4, "disagree": 0}, "on_each_pair's_order": {"agree": 6, "disagree": 0}}, "r²SCAN against r²SCAN+rVV10": {"on_each_member's_sign": {"agree": 4, "disagree": 0}, "on_each_pair's_order": {"agree": 6, "disagree": 0}, "mean_difference": 0.0575, "mean_absolute_difference_as_percent_of_the_mean_size": 0.8, "mean_absolute_difference_in_changes_between_members_as_percent_of_their_mean_size": 13.6}, "PBEsol against r²SCAN+rVV10": {"on_each_member's_sign": {"agree": 4, "disagree": 0}, "on_each_pair's_order": {"agree": 6, "disagree": 0}, "mean_difference": 0.705, "mean_absolute_difference_as_percent_of_the_mean_size": 6.4, "mean_absolute_difference_in_changes_between_members_as_percent_of_their_mean_size": 38.3}, "LDA against r²SCAN+rVV10": {"on_each_member's_sign": {"agree": 4, "disagree": 0}, "on_each_pair's_order": {"agree": 6, "disagree": 0}, "mean_difference": 0.475, "mean_absolute_difference_as_percent_of_the_mean_size": 4.3, "mean_absolute_difference_in_changes_between_members_as_percent_of_their_mean_size": 115.8}}}, {"quantity": "the wurtzite phase's e33, in C/m²", "methods_and_checks": ["DFT, for one domain at 0 K, from structures that the learned potential PET-MAD proposed. Each functional has its own relaxations. This quantity wasn't checked against measurements in GaN."], "members": [{"member": "n = 0 (Ga48N48)", "r²SCAN+rVV10": 0.79, "r²SCAN": 0.73, "PBEsol": 0.75, "LDA": 0.81}, {"member": "n = 2 (Ga46B2N48)", "r²SCAN+rVV10": 0.74, "r²SCAN": 0.67, "PBEsol": 0.71, "LDA": 0.78}, {"member": "n = 4 (Ga44B4N48)", "r²SCAN+rVV10": 0.6, "r²SCAN": 0.51, "PBEsol": 0.62, "LDA": 0.69}, {"member": "n = 8 (Ga40B8N48)", "r²SCAN+rVV10": -0.02, "r²SCAN": 0.03, "PBEsol": -0.34, "LDA": -1.17}], "agreement": {"margin": 0.015, "all methods": {"on_each_member's_sign": {"agree": 3, "disagree": 1}, "on_each_pair's_order": {"agree": 6, "disagree": 0}}, "r²SCAN against r²SCAN+rVV10": {"on_each_member's_sign": {"agree": 3, "disagree": 1}, "on_each_pair's_order": {"agree": 6, "disagree": 0}, "mean_difference": -0.0425, "mean_absolute_difference_as_percent_of_the_mean_size": 12.6, "mean_absolute_difference_in_changes_between_members_as_percent_of_their_mean_size": 16.7}, "PBEsol against r²SCAN+rVV10": {"on_each_member's_sign": {"agree": 4, "disagree": 0}, "on_each_pair's_order": {"agree": 6, "disagree": 0}, "mean_difference": -0.0925, "mean_absolute_difference_as_percent_of_the_mean_size": 19.1, "mean_absolute_difference_in_changes_between_members_as_percent_of_their_mean_size": 40.1}, "LDA against r²SCAN+rVV10": {"on_each_member's_sign": {"agree": 4, "disagree": 0}, "on_each_pair's_order": {"agree": 6, "disagree": 0}, "mean_difference": -0.25, "mean_absolute_difference_as_percent_of_the_mean_size": 60.5, "mean_absolute_difference_in_changes_between_members_as_percent_of_their_mean_size": 145.5}}}, {"quantity": "the wurtzite phase's d33 with its plane clamped, in pm/V", "methods_and_checks": ["DFT, for one domain at 0 K, from structures that the learned potential PET-MAD proposed. Each functional has its own relaxations. This quantity wasn't checked against measurements in GaN."], "members": [{"member": "n = 0 (Ga48N48)", "r²SCAN+rVV10": 1.96, "r²SCAN": 1.82, "PBEsol": 1.96, "LDA": 1.98}, {"member": "n = 2 (Ga46B2N48)", "r²SCAN+rVV10": 1.78, "r²SCAN": 1.65, "PBEsol": 1.81, "LDA": 1.85}, {"member": "n = 4 (Ga44B4N48)", "r²SCAN+rVV10": 1.43, "r²SCAN": 1.25, "PBEsol": 1.55, "LDA": 1.61}, {"member": "n = 8 (Ga40B8N48)", "r²SCAN+rVV10": -0.06, "r²SCAN": 0.07, "PBEsol": -0.95, "LDA": -3.83}], "agreement": {"margin": 0.05, "all methods": {"on_each_member's_sign": {"agree": 3, "disagree": 1}, "on_each_pair's_order": {"agree": 6, "disagree": 0}}, "r²SCAN against r²SCAN+rVV10": {"on_each_member's_sign": {"agree": 3, "disagree": 1}, "on_each_pair's_order": {"agree": 6, "disagree": 0}, "mean_difference": -0.08, "mean_absolute_difference_as_percent_of_the_mean_size": 11.1, "mean_absolute_difference_in_changes_between_members_as_percent_of_their_mean_size": 14.7}, "PBEsol against r²SCAN+rVV10": {"on_each_member's_sign": {"agree": 4, "disagree": 0}, "on_each_pair's_order": {"agree": 6, "disagree": 0}, "mean_difference": -0.185, "mean_absolute_difference_as_percent_of_the_mean_size": 19.9, "mean_absolute_difference_in_changes_between_members_as_percent_of_their_mean_size": 47.7}, "LDA against r²SCAN+rVV10": {"on_each_member's_sign": {"agree": 4, "disagree": 0}, "on_each_pair's_order": {"agree": 6, "disagree": 0}, "mean_difference": -0.875, "mean_absolute_difference_as_percent_of_the_mean_size": 77.2, "mean_absolute_difference_in_changes_between_members_as_percent_of_their_mean_size": 185.6}}}, {"quantity": "the wurtzite phase's thickness coupling kt², in %", "methods_and_checks": ["DFT, for one domain at 0 K, from structures that the learned potential PET-MAD proposed. Each functional has its own relaxations. This quantity wasn't checked against measurements in GaN."], "members": [{"member": "n = 0 (Ga48N48)", "r²SCAN+rVV10": 1.6, "r²SCAN": 1.4, "PBEsol": 1.5, "LDA": 1.7}, {"member": "n = 2 (Ga46B2N48)", "r²SCAN+rVV10": 1.4, "r²SCAN": 1.2, "PBEsol": 1.3, "LDA": 1.5}, {"member": "n = 4 (Ga44B4N48)", "r²SCAN+rVV10": 0.9, "r²SCAN": 0.7, "PBEsol": 0.9, "LDA": 1.1}, {"member": "n = 8 (Ga40B8N48)", "r²SCAN+rVV10": 0.0, "r²SCAN": 0.0, "PBEsol": 0.3, "LDA": 3.6}], "agreement": {"margin": 0.15, "all methods": {"on_each_member's_sign": {"agree": 3, "disagree": 0, "too_close_to_tell": 1}, "on_each_pair's_order": {"agree": 3, "disagree": 3}}, "r²SCAN against r²SCAN+rVV10": {"on_each_member's_sign": {"agree": 3, "disagree": 0, "too_close_to_tell": 1}, "on_each_pair's_order": {"agree": 6, "disagree": 0}, "mean_difference": -0.15, "mean_absolute_difference_as_percent_of_the_mean_size": 15.4, "mean_absolute_difference_in_changes_between_members_as_percent_of_their_mean_size": 11.3}, "PBEsol against r²SCAN+rVV10": {"on_each_member's_sign": {"agree": 3, "disagree": 0, "too_close_to_tell": 1}, "on_each_pair's_order": {"agree": 6, "disagree": 0}, "mean_difference": 0.025, "mean_absolute_difference_as_percent_of_the_mean_size": 12.8, "mean_absolute_difference_in_changes_between_members_as_percent_of_their_mean_size": 24.5}, "LDA against r²SCAN+rVV10": {"on_each_member's_sign": {"agree": 3, "disagree": 0, "too_close_to_tell": 1}, "on_each_pair's_order": {"agree": 3, "disagree": 3}, "mean_difference": 1.0, "mean_absolute_difference_as_percent_of_the_mean_size": 102.6, "mean_absolute_difference_in_changes_between_members_as_percent_of_their_mean_size": 200.0}}}, {"quantity": "the wurtzite phase's C33, in GPa", "methods_and_checks": ["DFT, for one domain at 0 K, from structures that the learned potential PET-MAD proposed. Each functional has its own relaxations. Against measurements, the stiffness of stress-free cells in r²SCAN+rVV10 had errors of −2 to +5% (5 values) in GaN."], "members": [{"member": "n = 0 (Ga48N48)", "r²SCAN+rVV10": 404.0, "r²SCAN": 399.0, "PBEsol": 382.0, "LDA": 409.0}, {"member": "n = 2 (Ga46B2N48)", "r²SCAN+rVV10": 414.0, "r²SCAN": 409.0, "PBEsol": 392.0, "LDA": 420.0}, {"member": "n = 4 (Ga44B4N48)", "r²SCAN+rVV10": 417.0, "r²SCAN": 410.0, "PBEsol": 397.0, "LDA": 426.0}, {"member": "n = 8 (Ga40B8N48)", "r²SCAN+rVV10": 396.0, "r²SCAN": 399.0, "PBEsol": 354.0, "LDA": 305.0}], "agreement": {"margin": 1.5, "all methods": {"on_each_member's_sign": {"agree": 4, "disagree": 0}, "on_each_pair's_order": {"agree": 4, "disagree": 0, "too_close_to_tell": 2}}, "r²SCAN against r²SCAN+rVV10": {"on_each_member's_sign": {"agree": 4, "disagree": 0}, "on_each_pair's_order": {"agree": 4, "disagree": 0, "too_close_to_tell": 2}, "mean_difference": -3.5, "mean_absolute_difference_as_percent_of_the_mean_size": 1.2, "mean_absolute_difference_in_changes_between_members_as_percent_of_their_mean_size": 41.1}, "PBEsol against r²SCAN+rVV10": {"on_each_member's_sign": {"agree": 4, "disagree": 0}, "on_each_pair's_order": {"agree": 6, "disagree": 0}, "mean_difference": -26.5, "mean_absolute_difference_as_percent_of_the_mean_size": 6.5, "mean_absolute_difference_in_changes_between_members_as_percent_of_their_mean_size": 90.4}, "LDA against r²SCAN+rVV10": {"on_each_member's_sign": {"agree": 4, "disagree": 0}, "on_each_pair's_order": {"agree": 6, "disagree": 0}, "mean_difference": -17.8, "mean_absolute_difference_as_percent_of_the_mean_size": 6.8, "mean_absolute_difference_in_changes_between_members_as_percent_of_their_mean_size": 412.3}}}]}